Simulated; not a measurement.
{"formula": "Na4GeO3", "space_group": "Cc", "property": "spin–orbit splittings at the band edges", "method": {"name": "r²SCAN with spin–orbit coupling", "program": "dft", "known_error": "In our tests on 11 semiconductors with no atom heavier than tellurium, r²SCAN's split-off energies were typically 5% under the measured ones (in Carrier and Wei, arXiv:cond-mat/0403409), while its gaps are usually too narrow, and its spin splittings have had only one test against measurement (Sakano et al., arXiv:1205.3005)."}, "notes": ["The bands, and so the gap, were made self-consistent with spin–orbit coupling, with no atom moved.", "Coordinates of k are in the reciprocal axes of the conventional cell.", "The remaining notes are on the crystal's structure and ground state.", "The gap in r²SCAN is typically 20 to 30% too narrow, by our tests."], "values": {"r²SCAN_gap_without_the_coupling_eV": 2.24, "r²SCAN_gap_with_the_coupling_eV": 2.24, "valence_top_at": "Γ", "conduction_bottom_at": "near k = (0.5, 0.17, −0.5)", "valence_spin_splitting_meV": 0, "valence_spin_splitting_coefficient_α_eV_Å": "under 0.05", "conduction_spin_splitting_meV": 0, "conduction_spin_splitting_coefficient_α_eV_Å": "under 0.05"}, "structure": {"cell": {"a": 5.621, "b": 16.082, "c": 5.713, "beta": 110.53}, "sites": [["Na", "4a", 0, 0.0344, 0], ["Na", "4a", 0.0249, 0.1506, 0.4386], ["Na", "4a", 0.4632, 0.2586, 0.4731], ["Na", "4a", 0.4828, 0.0458, 0.4709], ["Ge", "4a", 0.4684, 0.1399, 0.9976], ["O", "4a", 0.2106, 0.432, 0.6954], ["O", "4a", 0.2518, 0.0708, 0.7633], ["O", "4a", 0.2789, 0.1577, 0.1995]], "relaxed_in": "r²SCAN", "starting_structure": "a calculated one from the Open Quantum Materials Database"}, "ground_state": {"method": "r²SCAN", "program": "dft", "energy_above_hull_meV_per_atom": 14, "magnetic_order": "none"}, "notes_on_the_results": {"notes": ["Without the coupling, neither edge is a threefold level that lies clear of the other bands, so no split-off energy is given.", "Spins at the valence edge: the band's two branches lie within 1 meV of each other. Near Γ they have no splitting that is linear in k, or one with a coefficient under 0.05 eV Å. The fit gives about 0.031, which is too small to be resolved here.", "Spins at the conduction edge: the band's two branches lie within 1 meV of each other. Near the zone-boundary point k = (0.5, 0.5, −0.5) they have no splitting that is linear in k, or one with a coefficient under 0.05 eV Å."]}, "run_times": {"this_property": ["r²SCAN+SOC single point with band energies (16 atoms, 48 k-points, with a search for the band edges over many further k-points): 46 s on 16 vCPUs (Intel Xeon)."]}}